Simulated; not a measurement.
{"property": "migration barrier of a dopant or an impurity", "host": "Cu2O", "host_structure": "cuprite", "guest": "Hf", "defect": "interstitial Hf", "charge": 2, "unpaired_electrons": 0, "choice_of_charge": "A rough first look in r²SCAN tried the charges +4, +3 and +2. This one was taken as the lowest of those over part of the gap. It needn't be the stable one at a given Fermi level.", "definition": "The highest point of the lowest path that was found on which the guest can travel without end in at least one direction, counted from the defect's lowest form (a form is a relaxed local minimum), at a fixed charge and spin. As for diffusion in equilibrium, the path needn't pass through that form, though a guest that starts there has to get out of it first. The guest may take a host atom's site while that atom stays beside it (within 3.3 Å for the lowest form, unless the path has a lower one, and about 4.7 Å on the way, or 0.3 Å more in the larger cell). It leaves out the energy to form the defect, and any trapping at others.", "method": "Plane-wave PAW DFT in our DFT code, on the host's r²SCAN lattice, with the supercell fixed and all atoms free. Forms were relaxed from many starts and joined by climbing-image elastic bands, in r²SCAN at 420 eV, in 96 sites with one mean-value k-point. The search then went on from its low forms and hops in 192 sites with one mean-value k-point. In all it took 216 relaxations and 250 bands in r²SCAN. r²SCAN's barrier is from single points on the deciding structures, at 520 eV with 2×2×2 k-points. HSE06's adds to each of those the change from r²SCAN to HSE06 in the 96-site cell, where both relaxed the forms and the bands. HSE06 had no search of its own. The barrier has no spin polarisation. Single points at 420 eV, with the searches' k-points, then tested the lowest form and the highest saddle against r²SCAN's triplet and, if that lay under 2.5 eV above, against a start with opposite spins. Warnings about magnetism can come from those. A charged cell has a uniform background, and no correction, which would nearly cancel in a barrier. There is no zero-point, thermal, spin–orbit or added dispersion term.", "known_errors": "Against measured barriers of interstitials, r²SCAN missed 13 in covalent semiconductors, mostly silicon, by 0.11 eV on average (at worst 0.75 too low); 5 of H, Li and He in TiO₂, SnO₂ and In₂O₃ by 0.42 eV on average (at worst 1.15 too low); and 10 loosely measured ones, most in nitrides, by 0.43 eV on average (at worst 1.15 too low). HSE06 did about as well. None was of a halogen or in HfO₂, ZrO₂ or Al₂O₃, and a measured barrier can include trapping or be along a harder direction. The search can miss a lower form or path. A second one, with other random starts and twice the effort, moved 3 of 97 barriers by over 0.1 eV. VASP, on the same structures, came within 0.02 eV of 18 r²SCAN barriers of closed-shell defects in hosts with a gap, on average, and 0.11 at worst.", "doubts": ["Some of these results are doubtful; see the notes after them."], "migration_barrier_eV": {"r2SCAN": 0.61, "HSE06": null}, "r2SCAN_barrier_is_for_travel": "in all three dimensions", "why_null": {"HSE06": "In the smaller cell the highest point of its hop was an end that had to be held in place, so HSE06's change wasn't taken at a saddle."}, "directions": {"about": "These are r²SCAN's as relaxed, and those by extent count from form A. Directions and planes are in the conventional cell, and stand for their equivalents, which together may span more dimensions than one path does. All but the lowest had a lighter search, and so are upper bounds.", "r2SCAN_barriers_by_extent_of_travel_eV": {"in all three dimensions": 0.59}}, "path": {"about": "Structures and energies here are r²SCAN's as relaxed, before the final single points, and energies count from form A. A letter stands for all of a form's copies by symmetry, and a hop may be taken either way. Up to five of the lowest forms are listed, with those on the path. Other atoms than those named may lie well off their sites.", "forms": {"A": {"r2SCAN_energy_eV": 0.0, "is": "Hf between the sites, with a displaced Cu atom 4.9 Å from it. Nearest to the guest are 4 O at 1.90 to 2.07 Å."}, "B": {"r2SCAN_energy_eV": 0.0, "is": "Hf between the sites, with a displaced Cu atom 4.9 Å from it. Nearest to the guest are 4 O at 1.90 to 2.06 Å."}, "C": {"r2SCAN_energy_eV": 0.02, "is": "Hf between the sites, with a displaced Cu atom 4.8 Å from it. Nearest to the guest are 4 O at 1.87 to 2.06 Å."}, "D": {"r2SCAN_energy_eV": 0.05, "is": "Hf between the sites, with a displaced Cu atom 4.1 Å from it. Nearest to the guest are 4 O at 1.92 to 2.05 Å."}, "E": {"r2SCAN_energy_eV": 0.1, "is": "Hf between the sites, with a displaced Cu atom 4.9 Å from it. Nearest to the guest are 5 O at 1.93 to 2.10 Å."}, "F": {"r2SCAN_energy_eV": 0.13, "is": "Hf between the sites, with a displaced Cu atom 3.7 Å from it. Nearest to the guest are 4 O at 1.87 to 2.06 Å."}, "G": {"r2SCAN_energy_eV": 0.19, "is": "Hf between the sites, with a displaced Cu atom 3.1 Å from it. Nearest to the guest are 4 O at 2.02 to 2.12 Å."}, "H": {"r2SCAN_energy_eV": 0.23, "is": "Hf between the sites, with a displaced Cu atom 3.2 Å from it. Nearest to the guest are 4 O at 2.02 to 2.10 Å."}, "I": {"r2SCAN_energy_eV": 0.23, "is": "Hf between the sites, with a displaced Cu atom 3.9 Å from it. Nearest to the guest are 4 O at 1.88 to 2.05 Å."}, "J": {"r2SCAN_energy_eV": 0.26, "is": "Hf between the sites, with a displaced Cu atom 3.1 Å from it. Nearest to the guest are 4 O at 1.98 to 2.02 Å."}, "K": {"r2SCAN_energy_eV": 0.34, "is": "Hf between the sites, with a displaced Cu atom 3.0 Å from it. Nearest to the guest are 5 O at 1.97 to 2.10 Å."}, "L": {"r2SCAN_energy_eV": 0.35, "is": "Hf between the sites, with a displaced Cu atom 3.3 Å from it. Nearest to the guest are 4 O at 1.89 to 2.04 Å."}, "M": {"r2SCAN_energy_eV": 0.35, "is": "Hf between the sites, with a displaced Cu atom 3.2 Å from it. Nearest to the guest are 4 O at 1.95 to 2.04 Å."}, "N": {"r2SCAN_energy_eV": 0.38, "is": "Hf between the sites, with a displaced Cu atom 4.7 Å from it. Nearest to the guest are 5 O at 1.96 to 2.19 Å."}, "O": {"r2SCAN_energy_eV": 0.41, "is": "Hf between the sites, with a displaced Cu atom 3.2 Å from it. Nearest to the guest are 5 O at 2.00 to 2.09 Å."}}, "hops": [{"hop": 1, "between": ["J", "L"], "largest_moves": "Cu by 1.2 Å and Hf by 0.5 Å", "r2SCAN_energies_along_it_eV": [0.26, 0.35, 0.56, 0.49, 0.41, 0.37, 0.35]}, {"hop": 2, "between": ["L", "I"], "largest_moves": "Cu by 0.9 Å and Cu by 0.8 Å", "r2SCAN_energies_along_it_eV": [0.35, 0.39, 0.45, 0.37, 0.27, 0.23]}, {"hop": 3, "between": ["I", "D"], "largest_moves": "Cu by 1.8 Å and Cu by 1.3 Å", "r2SCAN_energies_along_it_eV": [0.23, 0.27, 0.35, 0.38, 0.3, 0.1, 0.05]}, {"hop": 4, "between": ["D", "C"], "largest_moves": "Cu by 1.2 Å, Cu by 1.2 Å, Cu by 1.1 Å and Cu by 1.0 Å", "r2SCAN_energies_along_it_eV": [0.05, 0.11, 0.24, 0.29, 0.26, 0.06, 0.02]}, {"hop": 5, "between": ["C", "F"], "largest_moves": "Cu by 1.1 Å, Cu by 1.0 Å and Cu by 0.9 Å", "r2SCAN_energies_along_it_eV": [0.02, 0.06, 0.16, 0.2, 0.16, 0.13]}, {"hop": 6, "between": ["F", "M"], "largest_moves": "Cu by 1.3 Å and Hf by 0.6 Å", "r2SCAN_energies_along_it_eV": [0.13, 0.24, 0.53, 0.4, 0.36]}, {"hop": 7, "between": ["M", "B"], "largest_moves": "Cu by 2.5 Å, Cu by 2.2 Å, Cu by 1.0 Å and Hf by 0.5 Å", "r2SCAN_energies_along_it_eV": [0.35, 0.4, 0.46, 0.42, 0.35, 0.27, 0.19, 0.1, 0.04, 0.0]}, {"hop": 8, "between": ["B", "N"], "largest_moves": "Cu by 2.3 Å, Cu by 1.3 Å, Cu by 1.2 Å and Hf by 1.2 Å", "r2SCAN_energies_along_it_eV": [0.0, 0.06, 0.17, 0.29, 0.32, 0.38, 0.41, 0.39, 0.38]}, {"hop": 9, "between": ["F", "A"], "largest_moves": "Cu by 1.0 Å, O by 0.9 Å, Cu by 0.9 Å, Cu by 0.9 Å, Cu by 0.8 Å and Hf by 0.5 Å", "r2SCAN_energies_along_it_eV": [0.13, 0.16, 0.23, 0.3, 0.27, 0.17, 0.07, 0.0]}, {"hop": 10, "between": ["A", "E"], "largest_moves": "Cu by 0.7 Å, Cu by 0.7 Å and Cu by 0.7 Å", "r2SCAN_energies_along_it_eV": [0.0, 0.01, 0.12, 0.17, 0.12, 0.1]}, {"hop": 11, "between": ["E", "K"], "largest_moves": "Cu by 1.6 Å, Cu by 1.5 Å and Cu by 1.1 Å", "r2SCAN_energies_along_it_eV": [0.1, 0.11, 0.14, 0.29, 0.41, 0.49, 0.55, 0.59, 0.39, 0.34], "is_the_highest": true}, {"hop": 12, "between": ["K", "O"], "largest_moves": "O by 1.6 Å", "r2SCAN_energies_along_it_eV": [0.34, 0.4, 0.56, 0.49, 0.42, 0.4]}, {"hop": 13, "between": ["O", "O"], "largest_moves": "O by 0.5 Å", "r2SCAN_energies_along_it_eV": [0.41, 0.42, 0.42, 0.42, 0.4, 0.41]}], "a_sequence_of_hops_that_repeats": [1, 2, 3, 4, 5, 6, 7, 8, 8, 7, 6, 9, 10, 11, 12, 13, 12, 11, 10, 9, 5, 4, 3, 2, 1], "at_the_highest_saddle": "Nearest to the guest are 5 O at 1.93 to 2.14 Å.", "r2SCAN_top_of_the_lowest_path_found_that_passes_through_G_as_relaxed_eV": 0.79}, "r2SCAN_as_relaxed_by_sites_in_the_supercell_eV": {"96": 0.88, "192": 0.59}, "structures": {"about": "The cells are the host's r²SCAN ones. The atoms are those within 4.5 Å of the guest, in Å from it, as r²SCAN relaxed them. The saddle needn't lie beside the lowest form.", "space_group": "Pn-3m (224)", "conventional_cell_ang": [[4.246, 0.0, 0.0], [0.0, 4.246, 0.0], [0.0, 0.0, 4.246]], "supercell_ang": [[8.491, 8.491, 8.491], [-8.491, 8.491, -8.491], [-8.491, 8.491, 8.491]], "lowest_form": ["Hf 0.00 0.00 0.00", "O 1.46 1.21 0.17", "O 1.39 -1.48 0.01", "O -0.62 0.63 1.85", "O -0.52 0.83 -1.82", "O -2.10 -1.13 -0.06", "Cu -1.73 2.12 -1.12", "Cu -2.44 -0.15 1.68", "Cu 0.57 -2.65 1.20", "Cu 2.76 -0.52 1.06", "Cu 0.42 -0.26 3.11", "Cu -1.53 -2.52 -1.15", "Cu 0.94 2.99 0.65", "Cu -1.49 -0.18 -3.06", "Cu 0.46 2.02 -2.92", "Cu -3.48 -0.21 -0.95", "Cu 2.63 -2.38 -1.02", "Cu 3.01 2.12 -0.66", "Cu -1.47 1.85 2.98", "Cu 0.58 -2.41 -3.16", "O -2.72 3.05 0.15", "Cu 2.71 -0.15 -3.11", "Cu -3.37 -2.26 0.86", "O -0.66 -3.46 2.31", "O -0.44 -3.58 -2.17", "Cu -0.17 4.13 -1.11", "Cu -1.68 -2.27 3.28", "O 3.72 0.92 -2.02", "O 3.75 0.78 2.02", "Cu -3.80 1.97 1.20", "Cu 2.72 1.97 2.98"], "highest_saddle": ["Hf 0.00 0.00 0.00", "O 1.37 1.32 0.36", "O 1.31 -1.54 0.10", "O -0.31 0.69 -1.92", "O -0.87 0.29 1.86", "O -1.94 -0.71 -0.54", "Cu -2.37 1.21 -1.22", "Cu 2.62 -0.57 1.16", "Cu -2.54 -0.89 1.32", "Cu 0.42 -2.76 1.19", "Cu 0.27 -0.47 3.12", "Cu 0.64 3.01 0.83", "Cu -1.43 -0.26 -3.08", "Cu -1.04 3.23 -1.00", "Cu 0.56 1.94 -2.92", "Cu -2.25 -2.67 -0.76", "Cu 2.53 2.41 -0.90", "Cu 2.46 -2.49 -0.99", "Cu -1.68 1.55 2.97", "O -2.72 2.68 0.11", "Cu 0.37 -2.45 -3.01", "Cu 2.55 -0.26 -3.00", "O -0.77 -3.38 -1.89", "O 3.44 0.90 -1.87", "Cu -4.06 -0.87 -0.75", "O 3.64 0.64 2.16", "Cu -3.89 1.66 1.14", "O -0.79 -3.70 2.22", "Cu -1.78 3.84 1.27", "Cu 2.56 1.73 3.16", "Cu -1.79 -2.50 3.20"]}, "notes_on_the_results": {"doubts": ["At the lowest form or the saddle a carrier is only weakly bound, and spreads over much of the supercell.", "The lowest form's or the saddle's largest moves, in the smaller cell and then in HSE06, add up to over 0.8 Å, so HSE06's value is less sure.", "At the highest saddle the closed shell isn't the lowest electronic state. With opposite spins free to part, and no net moment, a single point is lower in HSE06, on r²SCAN's structure in the smaller cell, by 0.21 eV. The barrier as calculated is the closed shell's, and so may be too high, though another hop, which wasn't tested, could limit its fall."]}, "warnings_in_any_run_including_those_set_aside": {"cutoff_below_recommended": "The cutoff of 420 eV is below the recommended 500 eV.", "lost_moment": "An atom or the cell lost its initial magnetic moment.", "changed_orbitals": "An atom's p, d or f electrons moved to other orbitals or atoms between two SCF runs.", "neb_end_point": "The last end point has a residual force of 0.667 eV/Å, so the barrier from this end point is underestimated.", "barrier_in_doubt": "The path is highest at an end point, so it has no barrier, to the accuracy of force_tolerance.", "gap_may_close": "The band gap may be spurious or overestimated because this calculation uses exact exchange with too few k-points.", "changed_order": "The magnetic order differs from the initial order or from that of an earlier SCF run.", "excitonic_instability": "This calculation may have missed a lower-energy state that has a band gap or unpaired electrons."}, "run_times": ["a first look at one charge, with several r²SCAN relaxations side by side, in our DFT code (97 atoms): 620 s on 16 vCPUs (AMD EPYC).", "a stretch of the search, which is many r²SCAN relaxations and elastic bands, in our DFT code, 20 runs (97 to 193 atoms): 2,452 to 7,304 s each on 16 vCPUs (AMD EPYC).", "r²SCAN single point, in our DFT code, 2 runs (97 atoms): 32 to 34 s each on 16 vCPUs (AMD EPYC).", "r²SCAN single point, at the higher cutoff and on the finer mesh, in our DFT code, 7 runs (193 atoms): 291 to 364 s each on 16 vCPUs (AMD EPYC).", "relaxations in r²SCAN and then in HSE06, in our DFT code, 3 runs (97 atoms): 242 to 262 s each on 16 vCPUs (AMD EPYC).", "elastic bands in r²SCAN and then in HSE06, with their ends' relaxations, in our DFT code, 4 runs (97 atoms): 1,078 to 2,895 s each on 16 vCPUs (AMD EPYC).", "HSE06 single point, in our DFT code (97 atoms): 153 s on 16 vCPUs (AMD EPYC).", "r²SCAN single points that test a closed shell against spin-polarised states, in our DFT code (193 atoms): 897 s on 16 vCPUs (AMD EPYC).", "r²SCAN and HSE06 single points that test a closed shell against spin-polarised states, in our DFT code, 2 runs (97 atoms): 806 to 810 s each on 16 vCPUs (AMD EPYC)."]}